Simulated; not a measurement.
{"formula": "Y6GeSb3Se2", "space_group": "C2/m", "property": "relaxed structure and formation energy", "method": {"name": "r²SCAN+rVV10", "program": "our DFT code"}, "notes": ["A learned potential took the relaxation's first steps, and DFT finished it. No distortion of lower symmetry was looked for, except any that an order of spins or orbitals brings, so the crystal may be unstable against one.", "The values with spin–orbit coupling rest on a further run, with no atom moved. All the others leave it out.", "The hull is built from a list of measured and predicted phases of these elements, in the same method. Most of those were relaxed by a learned potential and then loosely by DFT, which in a few left the potential's cell as it was.", "In our tests the cohesive energies of 22 transition metals missed by 0.4 eV per atom on average, and a compound carries its elements' errors in proportion.", "The states at the Fermi level are averaged over about 0.1 eV.", "A label such as Y1 counts that element's sites, in the structure's order.", "The formation energy is relative to hcp Y (ferromagnetic in r²SCAN+rVV10, unlike the real metal; the moments lower that metal by about 40 meV per Y atom), diamond Ge, rhombohedral Sb and trigonal Se.", "Our list of phases has no other structure of this formula, so none was compared."], "values": {"formation_energy_eV_per_atom": -1.609, "energy_above_hull_meV_per_atom": 15, "cohesive_energy_eV_per_atom": 5.27, "band_gap_eV": 0.0, "states_at_fermi_level_per_eV_per_atom": 0.19, "unenhanced_sommerfeld_coefficient_mJ_per_K2_per_mol_of_atoms": 0.44, "density_g_per_cm3": 5.8, "volume_Å3_per_atom": 26.92, "magnetic_order": "none", "formation_energy_with_spin_orbit_eV_per_atom": -1.61, "band_gap_with_spin_orbit_eV": 0.0, "states_at_fermi_level_with_spin_orbit_per_eV_per_atom": 0.19, "dimensions_of_bonding": 3, "is_polar": false, "nearest_neighbours_Å": {"Y–Ge": 2.9, "Y–Se": 2.97, "Y–Sb": 3.02}, "neighbours": {"Y1": "1 Ge at 2.90 Å, 2 Se at 2.98 Å and 3 Sb (2 at 3.05 and 1 at 3.09 Å)", "Y2": "1 Ge at 2.90 Å, 2 Se at 2.97 and 2.99 Å and 3 Sb (2 at 3.02 and 1 at 3.07 Å)", "Ge": "6 Y at 2.90 Å [octahedron]", "Sb1": "6 Y (4 at 3.02 and 2 at 3.09 Å) [octahedron, angles 86 to 94°]", "Sb2": "6 Y (2 at 3.02, 2 at 3.05 and 2 at 3.07 Å) [octahedron, angles 86 to 93°]", "Se": "6 Y (2 at 2.97, 2 at 2.98 and 2 at 2.99 Å) [SeY₆ octahedron, angles 86 to 92°]"}, "lowest_mixture_of_other_formulas": [{"formula": "YSb", "space_group": "Fm-3m", "share_of_atoms": 0.5, "formation_energy_eV_per_atom": -1.405, "structure_is_from": "the Materials Project"}, {"formula": "Y3GeSe2", "space_group": "Immm", "share_of_atoms": 0.5, "formation_energy_eV_per_atom": -1.843, "structure_is_from": "OQMD"}], "energy_above_that_mixture_meV_per_atom": 15}, "structure": {"cell": {"a": 7.335, "b": 12.709, "c": 7.347, "beta": 109.37}, "sites": [["Y", "4i", 0.2444, 0, 0.7604], ["Y", "8j", 0.2415, 0.1622, 0.2373], ["Ge", "2a", 0, 0, 0], ["Sb", "2d", 0, 0.5, 0.5], ["Sb", "4h", 0, 0.1702, 0.5], ["Se", "4g", 0, 0.3343, 0]], "relaxed_in": "r²SCAN+rVV10", "before_relaxation": {"source": "a calculated one from the Alexandria database", "space_group": "C2/m", "cell": {"a": 7.378, "b": 12.764, "c": 7.393, "beta": 109.39}, "sites": [["Y", "4i", 0.2452, 0, 0.761], ["Y", "8j", 0.2416, 0.1627, 0.2368], ["Ge", "2a", 0, 0, 0], ["Sb", "2d", 0, 0.5, 0.5], ["Sb", "4h", 0, 0.17, 0.5], ["Se", "4g", 0, 0.3343, 0]]}}, "repeats": [{"of": "relaxation and ground state", "report": ["VASP relaxed Y₆GeSb₃Se₂ again in r²SCAN+rVV10, from our DFT code's structure but with its own starting spins, with VASP's own PAW files and energies of the elements. Our DFT code's values are in brackets.", "It has space group C2/m, with a = 7.335 Å (7.335 Å), b = 12.713 Å (12.709 Å), c = 7.357 Å (7.347 Å), β = 109.45° (109.37°), and no atom shifted by more than 0.003 Å within the cell.", "Formation energy: −1.607 eV per atom (−1.609).", "Volume: 26.95 Å³ per atom (26.92).", "Gap: 0.00 eV (0.00)."], "run_times": {"this_calculation": ["The learned potential PET-OMat, finite-difference Hessian to precondition DFT's relaxation (12 atoms): 13 s on 4 vCPUs (Intel Xeon)."]}}], "notes_on_the_results": {"notes": ["No lower state came from starting with parallel spins."], "on_the_method": {"known_error": "On compounds with a large volume per atom in our tests, it missed measured formation enthalpies by 0.06 eV per atom and volumes by 1.7% on average. Its competing phases and elements may have used any of our builds. Put on one zero, their energies agreed within 0.13 meV per atom in nine of ten, but about one magnetic run in fifty ended in another state."}}, "run_times": {"relaxation_and_ground_state": ["The learned potential PET-MAD, first guess at the structure, which DFT may not use (12 atoms): 11 s on 4 vCPUs (Intel Xeon).", "Our DFT code, r²SCAN+rVV10 single point (12 atoms, 3×3×3 k-mesh, spin-polarised): 17 s on 4 vCPUs (AMD EPYC).", "Our DFT code, r²SCAN+rVV10 single point, 4 runs (12 atoms): from 9 s (108 k-points, light settings) to 14 s (288 k-points) on 16 vCPUs (AMD EPYC), summing to 45 s.", "Our DFT code, r²SCAN+rVV10 relaxation (12 atoms, 5×5×5 k-mesh, 5 steps): 15 s on 16 vCPUs (AMD EPYC).", "Our DFT code, r²SCAN+rVV10 single point with band energies (12 atoms, 135 k-points, bands at 241 k-points): 23 s on 16 vCPUs (AMD EPYC).", "Our DFT code, r²SCAN+rVV10 single point with density of states (12 atoms, 4×4×4 k-mesh, 8×8×8 k-mesh for the density of states): 14 s on 16 vCPUs (Intel Xeon).", "Our DFT code, r²SCAN+rVV10+SOC single point with density of states (12 atoms, 4×4×4 k-mesh, 8×8×8 k-mesh for the density of states): 58 s on 16 vCPUs (AMD EPYC).", "Together these used 43 vCPU-minutes."]}}